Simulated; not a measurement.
{"formula": "TlHgRu2O8", "space_group": "C2/m", "property": "refractive index and optical absorption", "method": {"name": "r²SCAN by independent particles, moved to HSE06's gap, without excitons, local fields, phonons or spin–orbit coupling", "program": "dft", "known_error": "We have no test on magnets, and in our tests on 54 other crystals with direct gaps over 1.2 eV, it missed the refractive index measured below the gap by 3% on average."}, "notes": ["Spin–orbit coupling, which is left out, may change the gap and this spectrum.", "The onsets share the error of HSE06's gap. In our one test on a magnet of a 4d or 5d metal HSE06's gap was about 2 eV wider than the measured one, and in 44 magnetic insulators of 3d metals it missed by 0.7 eV on average.", "The remaining notes are on the crystal's structure and ground state.", "The magnetic orders were compared without spin–orbit coupling, which is strong on Ru, and can change which is lowest.", "r²SCAN can choose the wrong magnetic order, or give one to a crystal that really has none."], "caution": "Some of these results are doubtful; see the notes after them.", "structure": {"cell": {"a": 9.924, "b": 6.149, "c": 7.618, "beta": 124.83}, "sites": [["Tl", "2a", 0, 0, 0], ["Hg", "2d", 0, 0.5, 0.5], ["Ru", "4i", 0.2478, 0, 0.6981], ["O", "4i", 0.1221, 0, 0.4201], ["O", "4i", 0.4479, 0, 0.7626], ["O", "8j", 0.2058, 0.2424, 0.7744]], "relaxed_in": "r²SCAN", "starting_structure": "a calculated one from the Alexandria database"}, "values": {"refractive_index_at_long_wavelengths": 3.88, "electronic_permittivity": 15.1, "refractive_index_at_589_nm": 2.47, "refractive_index_at_589_nm_by_polarisation": {"at 12° from a": 2.08, "at 23° from c": 2.38, "along b": 2.91}, "birefringence_at_long_wavelengths": 1.498, "birefringence_at_589_nm": 0.835, "abbe_number": null, "onset_of_direct_absorption_at_1_per_μm_eV": 0.54, "onset_above_band_gap_eV": 0.17, "onset_of_direct_absorption_at_10_per_μm_eV": 0.6, "direct_absorption_at_589_nm_per_μm": 19, "efficiency_of_an_ideal_solar_cell_0.5_μm_thick_by_direct_absorption_percent": 7.8}, "ground_state": {"method": "r²SCAN", "program": "dft", "energy_above_hull_meV_per_atom": 133, "magnetic_order": "antiferromagnetic"}, "notes_on_the_results": {"notes": ["Every transition is moved up by 0.33 eV, which makes the least direct gap 0.54 eV, as in HSE06. The band gap in HSE06 is 0.37 eV, and without phonons nothing is absorbed between the two.", "The transition across r²SCAN's least direct gap is weak: its Kane energy 2|p|²/m is 0.09 eV, as a mean over polarisations. No transition at that point up to 3.0 eV higher has a mean Kane energy of 1 eV. But absorption is strong just above that gap, so the transition across the least direct gap doesn't describe the edge.", "The polarisations' onsets lie close together: their spread, from where one reaches 1 per μm to where all do, is 0.06 eV.", "Up to 8 eV, the mean ε₂, smoothed by 0.1 eV, has 7 peaks, of which the lowest in energy and the most prominent are 15 at 0.7 eV, 5.9 at 3.4 eV, 6.1 at 5.8 eV and 6.0 at 7.0 eV.", "Light of 589 nm lies above the direct gap, so the index there is the real part of a complex one, which we haven't tested and which can change fast with the wavelength. The mean index rises by 0.8101 from 656 to 486 nm, for an Abbe number of 1.8, which doesn't count, since the crystal absorbs at or near those wavelengths.", "Sunlight (AM1.5G) offers 67.3 mA/cm² above the band gap of 0.37 eV, of which a film 500 nm thick on a mirror, with no reflection at its front, absorbs 65.3 by direct transitions. With only the radiative loss of a perfect absorber with that gap, a film's efficiency would be 7.8%. That is as uncertain as the absorption near the edge.", "The shift exceeds the gap that it corrects, so the strength of the absorption near the edge is uncertain. Where that absorption is strong, the index is uncertain too, even at long wavelengths. In a magnet one shift for all transitions is crude, and those within an ion's own shell, which colour many such crystals, are missing. With Tl, spin–orbit coupling could lower the edge by anything from almost nothing to about 1.2 eV, and no value from this spectrum is corrected for that. If p, d or f levels of Tl and Hg form a band edge, spin–orbit coupling mixes them, which can brighten a weak or forbidden transition, though not one that parity forbids.", "HSE06 can hold up moments and open a false gap in a compound of a 4d or 5d metal that is really a metal, as many ruthenates and molybdates are.", "The remaining notes are on the crystal's structure and ground state.", "The crystal's relaxation moved far from the starting structure.", "Without a U, the gap in r²SCAN of a compound with moments on an open d shell can be several times too narrow."]}, "run_times": {"this_property": ["HSE06 single point with band energies, 3 runs (24 atoms, 24 k-points, spin-polarised): from 75 s to 1.8 min (both of those: bands at 8 k-points) on 16 vCPUs (Intel Xeon), summing to 4.6 min.", "PBEsol+U single point, 4 runs (24 atoms, 8 k-points, spin-polarised): 17 to 37 s each on 4 vCPUs (Intel Xeon), summing to 2.0 min.", "PBEsol+U search for the lowest filling of the orbitals (24 atoms, 8 k-points, spin-polarised, light settings): 2.1 min on 4 vCPUs (Intel Xeon).", "r²SCAN single point with independent-particle optics (24 atoms, 100 k-points, 50-point k-mesh for the optics, 212 bands, k·p interpolation between the k-points, spin-polarised): 2.0 min on 16 vCPUs (Intel Xeon).", "r²SCAN single point with independent-particle optics (24 atoms, 100 k-points, 1 k-point for the optics, 49 empty bands, spin-polarised): 4.2 min on 16 vCPUs (Intel Xeon).", "Together these used 3.2 vCPU-hours."]}}